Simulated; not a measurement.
{"formula": "CaSi2O5", "space_group": "C2/c", "property": "relaxed structure and ground state", "method": {"name": "revPBE", "program": "dft", "in_general": "The crystal is relaxed with density functional theory in a plane-wave PAW code, using revPBE, a GGA functional, with spin. DFT starts from a learned potential's guess (PET-MAD or PET-OMat) where that lies near the starting structure, and from the starting structure too where the guess goes far. A few collinear magnetic orders are tried wherever a moment survives, and the relaxation keeps the starting symmetry unless such an order lowers it. All this is at 0 K, for perfectly ordered crystals, without zero-point energy, spin–orbit coupling, a Hubbard U or long-range dispersion forces."}, "structure": {"cell": {"a": 6.5, "b": 8.509, "c": 6.682, "beta": 113.81}, "sites": [["Ca", "4e", 0, 0.3276, 0.25], ["Si", "4a", 0, 0, 0], ["Si", "4e", 0, 0.6854, 0.25], ["O", "4e", 0, 0.0592, 0.25], ["O", "8f", 0.0935, 0.2011, 0.6029], ["O", "8f", 0.1976, 0.4345, 0.9092]], "relaxed_in": "revPBE", "starting_structure": "a guess that was made from an entry of the Crystallography Open Database, and that a learned potential may have relaxed", "before_relaxation": {"space_group": "C2/c", "cell": {"a": 6.407, "b": 8.484, "c": 6.623, "beta": 113.15}, "sites": [["Ca", "4e", 0, 0.3291, 0.25], ["Si", "4a", 0, 0, 0], ["Si", "4e", 0, 0.686, 0.25], ["O", "4e", 0, 0.0596, 0.25], ["O", "8f", 0.0958, 0.2003, 0.6029], ["O", "8f", 0.1967, 0.4331, 0.9132]]}}, "values": {"volume_Å3_per_atom": 10.57, "density_g_per_cm3": 3.46, "formation_energy_eV_per_atom": -2.653, "band_gap_eV": 4.7, "least_direct_gap_eV": 4.91, "magnetic_order": "none"}, "notes_on_the_results": {"notes": ["Relaxed CaSi₂O₅: space group C2/c, 16 atoms in the primitive cell, 10.57 Å³ per atom, 3.46 g/cm³", "Neighbours: Ca has 9 O (7 at 2.28 to 2.44 and 2 at 3.17 Å) and 1 Si at 3.04 Å [2 more O at 3.41 Å]. Si1 has 6 O (2 at 1.74, 2 at 1.85 and 2 at 1.89 Å) [SiO₆ octahedron]. Si2 has 4 O (2 at 1.65 and 2 at 1.66 Å) [SiO₄ tetrahedron, angles 104 to 111°]. O1 has 2 Si at 1.74 Å (146° apart) and 1 Ca at 2.28 Å. O2 has 2 Si at 1.66 and 1.85 Å (128° apart) and 2 Ca at 2.43 and 2.44 Å. O3 has 2 Si at 1.65 and 1.89 Å (146° apart) and 2 Ca at 2.40 and 3.17 Å. The shortest Si–Si distance is 3.16 Å and Ca–Ca 3.83 Å.", "Formation energy: −2.653 eV per atom, from fcc Ca (space group Fm-3m), Si (space group Fd-3m) and O₂ molecules.", "Magnetism: no moments survive from a start with parallel spins.", "Band gap (revPBE): 4.70 eV, indirect, from a point near k = (0.44, 0, −0.19) to Γ. The least direct gap is 4.91 eV, at Γ. Here k is in the reciprocal axes of the conventional cell."]}, "run_times": {"this_calculation": ["The learned potential PET-MAD, first guess at the structure, which DFT may not use (16 atoms): 13 s on 4 vCPUs (AMD EPYC).", "revPBE single point, 2 runs (16 atoms): 16 s (63 k-points, spin-polarised) and 19 s (252 k-points) on 4 vCPUs (AMD EPYC).", "revPBE relaxation (16 atoms, 63 k-points, 7 steps): 22 s on 4 vCPUs (AMD EPYC).", "revPBE single point with band energies, 3 runs (16 atoms, 63 k-points): from 7 s (bands at 10 k-points) to 27 s (bands at 115 k-points) on 4 vCPUs (AMD EPYC), summing to 43 s.", "Together these used 7.5 vCPU-minutes."]}}